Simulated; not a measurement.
{"film": "amorphous In–Ga–Zn oxide (In:Ga:Zn = 4:1:1)", "defect": "an oxygen vacancy", "method": "Plane-wave PAW DFT in VASP 6.6.1, with the potentials In_d, Ga_d_GW, Zn, O and H, at 450 eV, in a periodic amorphous cell of about 72 metal atoms, made self-consistent at the one k-point (¼, ¼, ¼). Each run begins with a rough one in PBEsol, which in a charged cell gives a BRMIX warning, as it starts from neutral atoms. Every run is a single point at a structure that r²SCAN relaxed in our DFT code, in a cell that a learned potential had quenched. A defect's structure is a minimum from a search about one site. It needn't be the lowest there, nor its charge the stable one. The cell has one defect for about 100 O, and a uniform background cancels any charge. Its O are matched to the perfect film's by the least movement, which also names any vacant site, and a distance from the defect is from the nearest of that site and its H. r²SCAN and LAK are meta-GGAs, and HSE06 is a screened hybrid. A quadrupole coupling, as NMR sees it, is C_Q = eQV_zz/h, where V_zz is the largest principal value in size of the electric field gradient at the nucleus, with the atoms at rest and no spin. η is that tensor's asymmetry, from 0 to 1, and near 1 the sign of C_Q means little. Q is 2.85783 for ²H, −25.58 for ¹⁷O, 772 for ¹¹⁵In, 107 for ⁷¹Ga and 122 for ⁶⁷Zn, in mb (Pyykkö, Mol. Phys. 116, 1328, 2018), the last good to 8%. The cores are frozen, so their polarisation is left out. The atoms described are any H, any hydroxyl's O, the nearest metal to any H on metal and, where electrons are trapped, the nearby metal or pair of metals whose spheres gain most s electrons in r²SCAN. Beside an H, those must also match the metals that hold the electrons in our DFT code. If that leaves no O or no metal, the most changed one is added, which is that within 4 Å whose 1s level the defect moves most, up or down. In, Ga and Zn count as bonded to O within 2.65, 2.35 and 2.5 Å, and to H within 2.45, 2.2 and 2.25, and H to O within 1.3.", "film's_making": "The film is modelled by 7 cubic, periodic and stoichiometric cells of 174 atoms, with no surface and no hydrogen of their own. A learned potential cooled each from a melt, at 10 K/ps from 1,900 to 700 K, at no pressure. 1 more of this film's cells was dropped for beginning to crystallise. r²SCAN relaxed the cells to zero pressure, though a cube keeps a shear stress of about 1 GPa, and aged them: it put a vacancy (neutral, and +2) or a proton at each O, or a hydride beside each metal atom, relaxed, undid that and relaxed again, and kept any form that was over 0.04 eV lower with no O–O or metal–metal bond. A wider search can still find lower ones. A sputtered or ALD film isn't made so, and its structure may differ.", "known_errors": "Against PySCF's r²SCAN with all electrons in 11 small molecules, the gradients at In, Ga and Zn were on average 10 to 12% too small with the usual potentials, and 2 to 4% with semicore ones, which free the next s and p shells. With either they were about 4% too small at O, and 3% too large at H. In four cells of amorphous InGaZnO₄, semicore potentials raised In's by 10%, Ga's by 9% and Zn's by 4%. No value here is corrected for that. In five defects' cells with the usual potentials, a cutoff of 600 eV or four k-points moved an element's in r²SCAN by under 1% on average. No larger cell was tried, and no second code has repeated a film.", "lab_check": "Against seven measured couplings of Zn, Ga and O in crystalline oxides and hydroxides, r²SCAN's median miss was 20%, which misses our bar of 15%, LAK's 20% and HSE06's 18%. r²SCAN's were 20 to 26% too small at three Ga, 43% at the one Zn, and up to 17% too large at three O. With semicore potentials, which we tried afterwards, its median miss was 18%. We found none at In or H, or in a film.", "series": "Quadrupole couplings: oxygen vacancies in amorphous In–Ga–Zn oxide (In:Ga:Zn = 4:1:1)", "cell": {"name": "cell 4, site 133", "atoms_with_no_defect": "In48 Ga12 Zn12 O102", "side_Å": 13.05, "film's_density_g/cm³": 6.37}, "charge": "+2", "metals_about_the_vacant_site_in_the_perfect_film": "In3Zn", "atoms_within_4_Å_of_the_defect_or_described_below,_by_their_numbers_in_this_cell,_xyz_in_Å": "the vacant site: 0.00 0.00 0.00; In 16: -1.31 -1.72 1.08; O 132: -1.35 0.15 2.02; In 46: 1.83 -0.19 -1.79; Zn 65: -2.26 1.14 0.57; O 162: -1.63 1.76 -1.13; In 2: 0.15 2.63 -0.35; O 85: 1.85 1.88 -1.32; O 137: 1.51 2.26 1.35; O 168: 0.09 0.12 -3.08; O 79: -3.00 -0.72 0.17; O 78: 3.14 -0.43 -0.28; O 99: -1.14 2.78 1.35; In 9: -0.10 1.61 2.90; Zn 66: 3.06 1.36 0.54; O 170: 0.15 -2.18 2.64; O 103: -0.53 -3.40 0.07; O 126: 1.57 -2.28 -2.17; In 38: -1.86 1.04 -3.16; In 44: 1.96 -1.10 3.18", "nuclei": [{"nucleus": "¹⁷O of atom 78", "is": "the most changed O within 4 Å", "neighbours_(and_how_many_O_each_metal_has)": "Ga at 1.90 Å (6 O), Zn at 1.96 Å (5 O), In at 2.02 Å (5 O)", "from_the_defect_Å": 3.18, "in_the_perfect_film": "Zn at 1.99 Å (4 O), Ga at 2.10 Å (6 O), In at 2.16 Å (6 O), In at 2.23 Å (5 O)", "moved_from_there_Å": 0.36, "in_the_perfect_film_in_r²SCAN": {"C_Q_MHz": 2.88, "η": 0.31}, "C_Q_MHz": {"r²SCAN": -4.99, "LAK": -4.59, "HSE06": -5.3}, "η": {"r²SCAN": 0.8, "LAK": 0.73, "HSE06": 0.81}}, {"nucleus": "¹¹⁵In of atom 16", "is": "the most changed metal within 4 Å", "neighbours": "O at 2.10, 2.11, 2.13, 2.16 and 2.19 Å; nearest metal Zn at 3.06 Å", "from_the_defect_Å": 2.42, "in_the_perfect_film": "O at 2.15, 2.15, 2.19, 2.20, 2.25 and 2.25 Å; nearest metal Zn at 2.70 Å", "moved_from_there_Å": 0.31, "in_the_perfect_film_in_r²SCAN": {"C_Q_MHz": -143, "η": 0.32}, "C_Q_MHz": {"r²SCAN": 227, "LAK": 223, "HSE06": 242}, "η": {"r²SCAN": 0.9, "LAK": 0.91, "HSE06": 0.92}}], "other_atoms_within_4_Å": {"columns": "the atom (and its neighbours), its distance from the defect in Å, C_Q in MHz in the perfect film in r²SCAN, the same here in r²SCAN, LAK and HSE06, and η here in r²SCAN", "rows": ["O 132 (In3Zn) 2.44 -1.65 2.29 2.21 2.39 0.83", "In 46 (5 O, was 6 O) 2.57 -99 353 348 377 0.45", "Zn 65 (4 O, was 5 O) 2.59 39.4 38.3 39.2 38.6 0.52", "O 162 (In2Zn, was In3Zn) 2.65 -2.91 4.19 3.75 4.51 0.26", "In 2 (5 O, was 6 O) 2.65 -329 226 222 238 0.88", "O 85 (In2Zn2, was In2GaZn) 2.95 2.22 3.50 3.38 3.59 0.50", "O 137 (In3Zn, was In2Zn) 3.03 4.13 -1.86 -1.86 -1.89 0.22", "O 168 (In2Ga, was In3Ga) 3.09 3.04 -2.82 -2.68 -2.93 0.93", "O 79 (In3Zn) 3.09 4.50 4.22 3.94 4.43 0.68", "O 99 (In3Zn) 3.29 4.12 2.67 2.53 2.76 0.67", "In 9 (6 O, was 5 O) 3.32 310 224 222 236 0.74", "Zn 66 (5 O, was 4 O) 3.39 -22.5 -17.9 -18.1 -18.3 0.70", "O 170 (In4) 3.42 1.34 1.77 1.76 1.79 0.74", "O 103 (In4) 3.44 2.77 3.35 3.11 3.52 0.40", "O 126 (In4) 3.52 -2.51 -2.41 -2.22 -2.58 0.89", "In 38 (6 O) 3.81 247 127 126 131 0.52", "In 44 (5 O) 3.90 -202 -144 -141 -152 0.90"]}, "run_times": ["r²SCAN ground state, with core levels and field gradients, in VASP, 2 runs (173 to 174 atoms): 438 to 749 s each on 16 vCPUs (AMD EPYC, Intel Xeon).", "LAK ground state, with core levels and field gradients, in VASP (173 atoms): 739 s on 16 vCPUs (Intel Xeon).", "HSE06 ground state, with core levels and field gradients, in VASP (173 atoms): 3,910 s on 16 vCPUs (Intel Xeon)."]}